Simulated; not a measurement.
{"formula": "Zn11AlSn", "space_group": "C2/m", "property": "orbital make-up of the electronic states", "method": {"name": "r²SCAN, with Löwdin's projections of the states", "program": "our DFT code", "known_error": "In our tests on 61 crystals, our DFT code and VASP agreed within 0.05 eV on a centre and 1 point on a share nine times in ten, but another choice of orbitals often changes a share by 10 to 60% of itself, and typically moves a centre by 0.1 eV, or by 0.3 for an early metal's d and 0.7 for a metal's p."}, "notes": ["Our DFT code projects the states on free atoms' orbitals, made orthogonal by Löwdin's method, and our own script averages over energy, so counts and shares are approximate.", "A shell's centre is the mean energy of the middle 80% of its filled states, over all its element's atoms, and its marks are the means around their 10% and 90% points. Its count includes its share of the bonds, so a formally empty shell has one too.", "In our tests against measurement (in arXiv:1505.05245 and arXiv:2007.11150), r²SCAN put the d states of Zn and Cd 1.6 to 3.2 eV too high.", "Energies are from the Fermi level, and states are counted down to −17 eV. A shell may have gaps between its marks, so its centre is a mean and needn't be a level. Weight in a distant band can pull a mark far out, and the centre too.", "Densities of states are of both spins, and are converged to about 5%, except beside narrow peaks and in dips. Those at the Fermi level are averaged over about 0.1 eV, so beside a steep edge they take in its tail.", "These states are calculated without spin–orbit coupling, which would split Sn 5p.", "The remaining notes are on the crystal's structure and ground state.", "r²SCAN puts grey tin, the reference for Sn, about 0.1 eV per atom too far below white tin, the metal (against the real difference in Mehl et al., arXiv:2010.07168). So a metal's formation energy can be about 0.1 eV too high for each Sn atom, as our fit to measured intermetallics also finds, with a wide scatter. That changes its energy above the hull only where elemental Sn is a competing phase."], "caution": "Some of these results are doubtful; see the notes after them.", "structure": {"cell": {"a": 5.209, "b": 12.573, "c": 6.784, "beta": 112.32}, "sites": [["Zn", "2a", 0, 0, 0], ["Zn", "4f", 0.25, 0.25, 0.5], ["Zn", "8j", 0.1082, 0.1139, 0.7237], ["Zn", "8j", 0.1765, 0.3229, 0.8534], ["Al", "2b", 0, 0.5, 0], ["Sn", "2d", 0, 0.5, 0.5]], "relaxed_in": "r²SCAN", "starting_structure": "a calculated one from the Alexandria database"}, "values": {"filled_shells": {"Zn 3d": {"electrons_per_atom": 10.0, "centre_eV": -7.93, "lower_mark_eV": -8.6, "upper_mark_eV": -7.4}, "Al 3p": {"electrons_per_atom": 3.4, "centre_eV": -4.44, "lower_mark_eV": -8.8, "upper_mark_eV": -0.9}, "Sn 5s": {"electrons_per_atom": 1.9, "centre_eV": -6.78, "lower_mark_eV": -9.8, "upper_mark_eV": -2.1}, "Sn 5p": {"electrons_per_atom": 3.0, "centre_eV": -3.8, "lower_mark_eV": -8.0, "upper_mark_eV": -1.2}}, "states_at_the_fermi_level_per_eV_per_atom": 0.27, "mean_states_per_eV_per_atom_in_ranges_from_the_fermi_level": {"−1.5 to 0 eV": 0.3, "−0.3 to 0 eV": 0.27, "0 to 0.3 eV": 0.25, "0 to 1.5 eV": 0.29}, "shares_at_the_fermi_level_percent": {"Al 3p": 9, "Sn 5p": 8, "Zn 3d": 2, "Sn 5s": 1, "the rest": 80}, "states_at_the_fermi_level_per_eV_per_atom_of_its_element": {"Zn 3d": 0.007, "Al 3p": 0.31, "Sn 5s": 0.029, "Sn 5p": 0.29}}, "ground_state": {"method": "r²SCAN", "program": "our DFT code", "energy_above_hull_meV_per_atom": 91, "magnetic_order": "none"}, "notes_on_the_results": {"notes": ["Within 1.5 eV of the Fermi level the density of states, per eV and atom and averaged over about 0.1 eV, is highest (0.35) at the upper end of that range. Within 1.5 eV of the Fermi level it is lowest (0.23) at +0.30 eV.", "The rest of the states lies in shells that aren't named, such as most elements' outer s, or in no orbital, as between the atoms. At the Fermi level it is so large that the named shells are a poor description. Most metals' empty p shells aren't projected on, so their neighbours' counts and shares take in part of that weight."]}, "run_times": {"this_property": ["Our DFT code, r²SCAN single point with density of states (13 atoms, 384 k-points, 2,475-point k-mesh for the density of states): 67 s on 16 vCPUs (AMD EPYC)."]}}